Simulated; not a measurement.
{"step": "C2H2* → CHC* + H*", "face": "C49-TiSi₂(021)", "about": "Part of a network of reactions for the thermal atomic layer deposition of TiSi2 on itself. The slab was cut from the crystal at rev-vdW-DF2's lattice (a = 3.537, b = 13.585, c = 3.572 Å), and is 8.6 Å thick, with its lowest 56% of atoms held and Si outermost. In rev-vdW-DF2 it had the lowest surface energy, by only 0.1%, of 34 endings of 9 low-index faces that aren't polar, each in its smallest cell, at chemical potentials midway between those of the film's equilibria with its two neighbouring solids. In rev-vdW-DF2's tests of this slab with Cl, CO and an adatom, a finer k-mesh than the energies' moved an energy of adsorption by up to 0.010 eV (0.7%), a wider cell (where the site was the same) by 0.01 eV (0.8%), and more held layers by 0.04 eV (3.3%), where the percentages are of those energies' mean size. By rev-vdW-DF2's static energies this ending would take up more Si even at the film's Si-poor limit, so a lone fragment here binds to a face that would probably be partly covered. The solid TiSi2 of a cycle's reactions is the usual form, against which this one's static energy is -0.015 eV an atom in rev-vdW-DF2. The film is taken to be this form of the crystal, though it may grow in another, or be amorphous.", "method": "Plane-wave PAW DFT in our DFT code. rev-vdW-DF2 made the structures and vibrations, from starts that learned potentials proposed, and r²SCAN+rVV10, optB88-vdW and RPBE are single points on those structures. optB88-vdW is close kin to rev-vdW-DF2, so their agreement shows little, and RPBE has no dispersion, so it binds large fragments too weakly. A star marks what is adsorbed. Each fragment is alone in its cell on a clean face, where a film that grows is crowded and rough. Energies are electronic, with no zero-point energy unless they say so. The slab is Ti30Si60, with its lowest 50 atoms held, in a cell of 1.36 nm² by 22.5 Å, with a dipole correction. Its k-mesh is 2×2 shifted for structures and 3×3 for energies, which are extrapolated from a Gaussian smearing of 0.2 eV. Each energy had a search for lower electronic states. rev-vdW-DF2's also tested for a magnet, and the other methods have spin only where it found one. Wavenumbers are with the slab held still, so by the reduced mass the stretch of a bond to one of its atoms is too low, by up to about half where that atom is much the lighter. Reactants and products are each at their lowest found, and apart, from runs that aren't among those timed here. Free molecules and solids were relaxed in rev-vdW-DF2 too, in cells and meshes of their own, and each method has one cutoff for them and the slab. Atoms count as bonded within 1.22 times the sum of their covalent radii plus 0.1 Å, and hollows of different stacking aren't told apart.", "search": "The learned potential PET-MAD began 18 scans and 40 guesses with the bonds half made, and refined the lowest, which it also tried at 24 other places. Another learned potential climbed from 32 copies of the lowest tops. DFT tried 1 of the lowest paths, and a lower one may exist. Moves between sites and conformers are taken to be faster than the step. One calculator jumped between all these structures, which is the likely cause of any warning on its trajectory's energy.", "known_errors": ["Against 15 barriers of small molecules on Ru, Rh, Ir and NiAl, derived from measurements (three are those of functionals that match molecular beams, one of them RPBE), the mean absolute error was 0.41 eV (46% of the mean size) in rev-vdW-DF2, 0.50 (55%) in r²SCAN+rVV10, 0.35 (39%) in optB88-vdW and 0.16 (18%) in RPBE. On average rev-vdW-DF2 put the 7 from the gas 0.56 eV (77%) too low, the 5 splittings on the surface 0.29 eV (31%) too low and the 3 recombinations 0.28 eV (22%) too high. In rev-vdW-DF2, 29 differences between them of over 0.2 eV (0.87 on average) were 58% off, and 86% had the right sign. So rev-vdW-DF2 missed our pass mark (0.2 eV and 25%, with differences under 50% off and 85% right in sign). RPBE met it. Trends between faces are barely tested. No measured case had a halogen, a precursor or a large ligand, or was on Mo or a silicide.", "A random 162 steps were searched again on PET-MAD alone, about three times as hard and from another seed. In rev-vdW-DF2 its top was over 0.1 eV lower (about 14% of a typical barrier) in 24, and that much higher in 11. Only 10 of the lower ones were converged saddles that lead to the products, and those were at most 0.5 eV lower.", "As a test of the program alone, VASP made r²SCAN+rVV10 single points on the same structures for 1099 steps of smaller fragments without spin. Its barriers differed from our DFT code's by a mean 0.004 eV (0.6% of their mean size), and by at most 0.03."], "outcome": "The top is a saddle that was converged on DFT's forces, with a negative curvature along its mode. DFT relaxations from its two sides gave the structures before and after it. Those could stop at 0.05 eV/Å, so either may be a shelf and no true minimum.", "top_above_the_reactants_eV": {"rev-vdW-DF2": 0.5, "r²SCAN+rVV10": 0.59, "optB88-vdW": 0.56, "RPBE": 0.66, "range": "0.16 eV, 28% of their mean size (0.09 eV without RPBE)"}, "top_above_the_free_molecule_eV": {"rev-vdW-DF2": -1.92, "r²SCAN+rVV10": -2.03, "optB88-vdW": -1.78, "RPBE": -1.11, "range": "0.92 eV, 54% of their mean size (0.25 eV without RPBE)", "signs": "agree"}, "reaction_energy_eV": {"rev-vdW-DF2": 0.1, "r²SCAN+rVV10": 0.15, "optB88-vdW": 0.12, "RPBE": 0.25, "range": "0.15 eV, 97% of their mean size (0.05 eV without RPBE)", "signs": "agree"}, "rates": {"about": "By transition-state theory, at kT/h over the highest in free energy of the top and the two sides, with no tunnelling, diffusion or count of equivalent paths. Where two fragments meet, a constant is per site, and is to be multiplied by both coverages. The adsorbate's atoms vibrate harmonically on a rigid slab, with imaginary modes and those under 50 cm⁻¹ raised to that, which understates the entropy of what is loosely bound.", "°C": [200, 300, 400], "forward": {"rev-vdW-DF2_zero_point_change_to_the_top_eV": -0.17, "rev-vdW-DF2_prefactor_over_the_top_at_300_°C_per_s": "8.8e+12", "log10_rate_constant_per_s": {"rev-vdW-DF2": [9.4, 10.1, 10.5], "r²SCAN+rVV10": [8.4, 9.3, 9.9], "optB88-vdW": [8.8, 9.6, 10.1], "RPBE": [7.7, 8.7, 9.4], "range": [1.7, 1.4, 1.1], "range_without_RPBE": [1.0, 0.8, 0.6]}}, "backward": {"rev-vdW-DF2_zero_point_change_to_the_top_eV": -0.03, "rev-vdW-DF2_prefactor_over_the_top_at_300_°C_per_s": "6.1e+12", "log10_rate_constant_per_s": {"rev-vdW-DF2": [8.8, 9.5, 10.0], "r²SCAN+rVV10": [8.3, 9.1, 9.7], "optB88-vdW": [8.4, 9.2, 9.7], "RPBE": [8.8, 9.5, 10.0], "range": [0.5, 0.4, 0.3], "range_without_RPBE": [0.5, 0.4, 0.3]}}, "from_the_gas": {"about": "Of an ideal gas that is trapped at every collision, and then either leaves or takes this step, on 15 sites a nm².", "collisions_per_site_and_s_at_10_Pa": [16000.0, 14000.0, 13000.0], "log10_chance_per_collision": {"rev-vdW-DF2": [0.0, 0.0, 0.0], "r²SCAN+rVV10": [0.0, 0.0, 0.0], "optB88-vdW": [0.0, 0.0, 0.0], "RPBE": [0.0, 0.0, 0.0], "range": [0.0, 0.0, 0.0], "range_without_RPBE": [0.0, 0.0, 0.0]}}}, "in_rev-vdW-DF2": {"apart": {"C2H2*": "C to 1 Si and 1 Ti (×2)", "CHC*": "C to 1 Si and 2 Ti; C to 1 Si and 1 Ti", "H*": "H to 1 Si"}, "along_the_path": {"before": {"eV_against_the_top_on_the_structures_mesh": -0.29, "parting_C3–H4_Å": 1.15, "bonded": "C to 1 Si and 1 Ti; C to 1 Si and 2 Ti; H to 1 Ti"}, "top": {"eV_against_the_top_on_the_structures_mesh": 0.0, "parting_C3–H4_Å": 1.56, "bonded": "C to 1 Si and 1 Ti; C to 1 Si and 2 Ti; H to 1 Si and 1 Ti"}, "after": {"eV_against_the_top_on_the_structures_mesh": -0.3, "parting_C3–H4_Å": 2.49, "bonded": "C to 1 Si and 1 Ti; C to 1 Si and 2 Ti; H to 1 Si"}}, "at_the_top": {"bonds_to_the_slab_Å": {"C1–Si(s)": [1.91], "C1–Ti(s)": [2.26], "C3–Si(s)": [1.88], "C3–Ti(s)": [2.25, 2.29], "H4–Si(s)": [1.81], "H4–Ti(s)": [1.88]}, "own_bonds_Å": {"C1–H2": 1.1, "C1–C3": 1.42}, "bader_charge_e": -2.14, "bader_charges_e": {"C1": -0.85, "H2": 0.06, "C3": -1.13, "H4": -0.22}, "work_function_eV": {"clean": 4.95, "with_it": 4.81}, "d_band_centre_of_the_bonded_atoms_when_clean_eV": 1.01, "largest_move_of_a_slab_atom_Å": 0.19, "wavenumbers_cm-1": "962i 275 373 421 558 578 658 859 1098 1165 1357 3019", "structure_Å": "C1 0.00 0.00 0.79; H2 0.64 -0.25 1.64; C3 -0.25 1.35 0.42; H4 -1.81 1.39 0.39; Ti(s) 1.07 0.44 -1.15; Si(s) -0.67 -1.44 -0.28; Ti(s) -1.52 2.57 -1.04; Si(s) 0.89 2.83 0.19; Si(s) -3.29 0.70 -0.41"}}, "notes": ["No barrier was sought between the gas and its adsorbed state."], "run_times": ["a search for a fragment's poses with the learned potential PET-MAD (94 atoms): 166 s on 16 vCPUs (AMD EPYC).", "a search for a step's saddles with the learned potential PET-MAD (94 atoms): 251 s on 16 vCPUs (AMD EPYC).", "rev-vdW-DF2 search for a saddle and its ends in our DFT code, with the learned potential PET-MAD choosing the steps (94 atoms): 491 s on 16 vCPUs (Intel Xeon).", "rev-vdW-DF2 relaxation of a slab in our DFT code (90 atoms): 52 s on 16 vCPUs (Intel Xeon).", "rev-vdW-DF2 single point on a slab in our DFT code, with a search for lower electronic states, 3 runs (90 to 94 atoms): 19 to 537 s each on 16 vCPUs (AMD EPYC, Intel Xeon).", "r²SCAN+rVV10 single point on a slab in our DFT code, with a search for lower electronic states, 2 runs (90 to 94 atoms): 239 to 402 s each on 16 vCPUs (Intel Xeon).", "optB88-vdW single point on a slab in our DFT code, with a search for lower electronic states, 2 runs (90 to 94 atoms): 44 to 46 s each on 16 vCPUs (AMD EPYC).", "RPBE single point on a slab in our DFT code, with a search for lower electronic states, 2 runs (90 to 94 atoms): 38 to 59 s each on 16 vCPUs (AMD EPYC, Intel Xeon).", "searches for saddles and their ends with a learned potential, and not DFT (94 atoms): 26 s on one shared H100.", "rev-vdW-DF2 force constants of an adsorbate by finite differences in our DFT code (94 atoms): 304 s on 16 vCPUs (AMD EPYC)."]}